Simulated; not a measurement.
{"material": "amorphous Hf₅₉Al₃₆Zr₅ oxide", "family": "optical oxide films and glasses", "design": {"base": "Hf", "second": "Zr", "second_percent": 5, "third": "Al", "third_percent": 36, "fourth": null, "fourth_percent": 0}, "nominal_atomic_percent": {"Al": 12.77, "Hf": 20.92, "O": 64.54, "Zr": 1.77}, "method": "One cell of this glass, which learned potentials quenched from the melt and DFT then relaxed. One cell's values scatter about the glass's. Springs kept the hot anions from pairing. So fast a quench leaves more disorder than a real glass has, and the composition may really crystallise or unmix. VASP then calculated the cells in r²SCAN+rVV10 at one k-point, without spin. A learned potential proposes how the ions follow a strain or a field, and directions in which it slides are pinned. That can leave one cell's modulus a fifth too high. The moduli are Voigt's averages, an upper bound. Neighbours are counted within 1.32 times the cation's usual distance to its three nearest anions, and their means are over the cations. The mean bond length averages each kind of bond's median. The formation energy is from the elements' crystals and molecules, with no correction. The electrons' responses are plain r²SCAN's. The spectrum is of independent electrons on a finer mesh, with the empty bands raised by HSE06's shift. Tauc's line is fitted where α is 30,000 to 200,000 per cm, and no gap is given where it ends well below the cells' lowest transitions. The index is at 633 nm, from ε∞ in a finite field, with that spectrum's dispersion.", "check_against_measurements": {"summary": "Against measurements on dense films and bulk glasses of oxides and oxynitrides, this method's mean error, and its root-mean-square error in a change, were: density 1% low and 5% (45 cases); Young's modulus 18% low and 21% (29 cases); index 1% high and 3% (34 cases); dielectric constant κ 3% low and 37% (76 cases); Tauc gap 13% low and 23% (31 cases, and 1 with no value). Over amorphous materials of all sorts, they were 1% high and 2% for 50 bond lengths, and 1% high and 13% for 53 coordination numbers. No formation energy or thermal conductivity was compared.", "properties": {"density": {"bar": "met", "least_change_taken_as_resolved": "12%"}, "Young's modulus": {"bar": "missed, with an error in a change of 21% (23% among films), against a bar of 11% and 64% for predicting no change", "least_change_taken_as_resolved": "26%"}, "refractive index": {"bar": "missed, with an error in a change of 4.1% among films, against a bar of 3.5% and 19% for predicting no change", "least_change_taken_as_resolved": "7%"}, "dielectric constant κ": {"bar": "missed, with an error in a change of 37% (45% among films), against a bar of 15% and 90% for predicting no change", "least_change_taken_as_resolved": "57%"}, "Tauc gap": {"bar": "missed, with an error in a change of 23%, against a bar of 9% and 39% for predicting no change", "least_change_taken_as_resolved": "26%"}, "mean bond length": {"bar": "missed, with an error in a change of 2.7% among films, against a bar of 2% and 22% for predicting no change", "least_change_taken_as_resolved": "4%"}, "mean coordination number": {"bar": "missed, with an error in a change of 13% (15% among films), against a bar of 10% and 69% for predicting no change", "least_change_taken_as_resolved": "17%"}}}, "atoms_in_the_cell": {"Al": 12, "Hf": 21, "O": 64, "Zr": 2}, "density_g_per_cm3": 7.626, "youngs_modulus_gpa": 167.25, "mean_coordination": 5.914, "mean_bond_length_angstrom": 2.033, "formation_energy_ev_per_atom": -3.561, "static_dielectric_constant": 17.197, "refractive_index": 1.999, "tauc_gap_ev": 5.25, "bulk_modulus_gpa": 152.336, "shear_modulus_gpa": 63.496, "electronic_dielectric_constant": 3.888, "hse06_gap_between_levels_at_gamma_ev": 4.734, "failures": [], "structure_from_the_learned_potential": {"cubic_cell_side_angstrom": 10.492, "positions_angstrom": {"Al": [[0.01, 4.614, 7.673], [8.591, 9.017, 3.822], [1.815, 6.472, 5.595], [6.678, 1.162, 7.674], [3.394, 9.499, 3.269], [0.303, 7.395, 7.841], [2.306, 8.119, 0.718], [5.069, 9.15, 8.717], [1.683, 5.486, 10.195], [1.97, 10.212, 8.858], [8.339, 6.088, 8.401], [1.376, 2.352, 9.985]], "Hf": [[3.838, 0.681, 0.777], [0.576, 9.811, 5.625], [0.69, 0.951, 2.865], [2.616, 3.818, 2.292], [8.279, 0.848, 1.442], [0.29, 6.656, 2.705], [5.875, 3.158, 2.371], [8.035, 8.721, 7.275], [3.559, 8.899, 6.246], [7.486, 5.805, 3.097], [1.614, 3.115, 5.389], [6.152, 8.909, 1.059], [9.907, 9.305, 10.131], [4.267, 6.608, 3.32], [3.916, 3.261, 8.626], [4.766, 2.409, 5.671], [9.875, 3.678, 1.918], [5.424, 6.063, 6.467], [5.968, 10.296, 4.391], [7.533, 3.594, 9.939], [8.472, 2.437, 5.056]], "O": [[3.043, 2.801, 6.784], [10.108, 0.039, 1.34], [4.463, 0.281, 5.671], [6.65, 1.934, 1.022], [9.293, 0.732, 6.014], [4.315, 5.346, 8.314], [0.887, 3.329, 3.404], [0.674, 3.053, 8.496], [6.051, 7.109, 2.023], [0.593, 5.104, 1.115], [9.673, 6.096, 7.114], [1.203, 0.309, 7.267], [5.556, 4.108, 6.266], [9.865, 8.552, 6.582], [4.948, 10.087, 2.324], [7.884, 2.113, 8.489], [5.462, 7.851, 9.935], [9.005, 4.491, 8.879], [7.197, 6.808, 7.176], [0.746, 7.231, 4.452], [5.167, 1.966, 7.818], [0.58, 7.925, 1.126], [2.35, 5.72, 2.976], [7.266, 3.804, 3.957], [2.626, 9.696, 0.067], [7.903, 9.576, 0.422], [2.512, 0.313, 2.433], [0.56, 0.723, 9.611], [6.471, 9.929, 7.862], [2.979, 1.593, 9.582], [5.411, 3.701, 10.022], [5.265, 10.266, 10.222], [9.08, 2.547, 0.442], [6.042, 6.204, 4.469], [3.32, 3.272, 4.239], [3.597, 6.524, 5.314], [3.226, 8.067, 2.255], [2.568, 3.965, 10.251], [2.984, 6.624, 0.071], [1.332, 4.913, 6.207], [4.681, 4.888, 2.182], [1.083, 1.242, 4.819], [9.144, 1.951, 3.104], [4.715, 8.651, 4.328], [5.602, 1.761, 3.779], [9.007, 10.179, 8.521], [8.727, 7.478, 3.008], [1.135, 2.427, 1.274], [6.846, 1.495, 5.884], [10.136, 9.825, 3.798], [0.944, 8.659, 9.009], [0.943, 5.873, 8.723], [9.46, 5.154, 3.223], [9.843, 3.225, 6.283], [7.555, 4.455, 1.496], [3.515, 9.753, 8.089], [8.978, 7.683, 9.0], [7.473, 10.088, 2.895], [4.025, 2.475, 1.686], [4.929, 7.905, 7.275], [7.489, 9.11, 5.238], [2.316, 9.387, 4.669], [6.963, 5.629, 9.561], [1.812, 7.825, 6.76]], "Zr": [[9.927, 1.411, 7.861], [5.033, 5.81, 10.123]]}}, "structure_relaxed_by_dft": {"cubic_cell_side_angstrom": 10.475, "positions_angstrom": {"Al": [[0.008, 4.603, 7.64], [8.573, 9.002, 3.801], [1.807, 6.471, 5.569], [6.66, 1.157, 7.656], [3.399, 9.495, 3.26], [0.298, 7.385, 7.834], [2.305, 8.111, 0.711], [5.068, 9.123, 8.71], [1.678, 5.477, 10.174], [1.978, 10.196, 8.84], [8.325, 6.069, 8.397], [1.375, 2.347, 9.966]], "Hf": [[3.848, 0.684, 0.776], [0.575, 9.768, 5.602], [0.695, 0.958, 2.855], [2.591, 3.843, 2.256], [8.268, 0.843, 1.426], [0.29, 6.656, 2.714], [5.839, 3.156, 2.344], [8.016, 8.698, 7.262], [3.558, 8.888, 6.237], [7.472, 5.787, 3.104], [1.619, 3.109, 5.364], [6.147, 8.892, 1.067], [9.9, 9.287, 10.118], [4.263, 6.61, 3.323], [3.917, 3.26, 8.605], [4.753, 2.41, 5.647], [9.84, 3.674, 1.918], [5.403, 6.045, 6.481], [5.968, 10.284, 4.387], [7.516, 3.582, 9.909], [8.457, 2.434, 5.044]], "O": [[3.038, 2.808, 6.767], [10.098, 0.044, 1.329], [4.455, 0.293, 5.649], [6.617, 1.909, 1.03], [9.277, 0.724, 5.996], [4.313, 5.34, 8.325], [0.885, 3.323, 3.392], [0.68, 3.053, 8.48], [6.04, 7.077, 2.016], [0.619, 5.095, 1.132], [9.653, 6.092, 7.093], [1.207, 0.289, 7.248], [5.563, 4.085, 6.3], [9.85, 8.542, 6.593], [4.94, 10.076, 2.317], [7.866, 2.101, 8.473], [5.445, 7.825, 9.929], [8.991, 4.47, 8.848], [7.181, 6.78, 7.174], [0.728, 7.277, 4.46], [5.15, 1.95, 7.805], [0.58, 7.912, 1.124], [2.325, 5.729, 3.025], [7.255, 3.795, 3.956], [2.634, 9.684, 0.065], [7.896, 9.55, 0.411], [2.512, 0.314, 2.417], [0.568, 0.722, 9.59], [6.462, 9.908, 7.848], [2.979, 1.59, 9.567], [5.4, 3.678, 10.021], [5.274, 10.234, 10.205], [9.049, 2.543, 0.434], [6.018, 6.174, 4.47], [3.328, 3.289, 4.224], [3.592, 6.529, 5.322], [3.223, 8.059, 2.251], [2.563, 3.954, 10.256], [2.973, 6.607, 0.083], [1.327, 4.911, 6.18], [4.636, 4.903, 2.121], [1.082, 1.236, 4.811], [9.129, 1.945, 3.088], [4.721, 8.633, 4.313], [5.602, 1.764, 3.763], [8.993, 10.156, 8.504], [8.71, 7.466, 2.985], [1.1, 2.429, 1.266], [6.833, 1.481, 5.868], [10.111, 9.816, 3.779], [0.958, 8.639, 8.999], [0.941, 5.861, 8.702], [9.455, 5.15, 3.23], [9.822, 3.23, 6.27], [7.534, 4.435, 1.502], [3.52, 9.737, 8.08], [8.975, 7.66, 8.997], [7.45, 10.058, 2.873], [3.991, 2.476, 1.693], [4.932, 7.896, 7.266], [7.489, 9.093, 5.226], [2.332, 9.388, 4.657], [6.958, 5.614, 9.569], [1.804, 7.823, 6.741]], "Zr": [[9.92, 1.398, 7.842], [5.027, 5.796, 10.169]]}}, "run_times": ["melt and quench on the learned potential PET-MAD-S 1.6 (with VASP's single points, to correct its pressure), 6 runs (96 to 101 atoms): 6,547 to 9,695 s each on 4 vCPUs (AMD EPYC).", "r²SCAN+rVV10 relaxation in VASP, 6 runs (96 to 101 atoms): 281 to 577 s each on 16 vCPUs (AMD EPYC).", "r²SCAN response to a field in VASP, 4 runs (96 to 101 atoms): 1,040 to 1,860 s each on 16 vCPUs (AMD EPYC).", "r²SCAN+rVV10 force constants in VASP, 4 runs (96 to 101 atoms): 471 to 540 s each on 16 vCPUs (AMD EPYC, Intel Xeon).", "r²SCAN+rVV10 elastic constants in VASP, 6 runs (96 to 101 atoms): 698 to 1,400 s each on 16 vCPUs (AMD EPYC, Intel Xeon).", "HSE06 levels in VASP, 4 runs (96 to 101 atoms): 155 to 257 s each on 16 vCPUs (AMD EPYC, Intel Xeon).", "r²SCAN optical spectrum in VASP, 4 runs (96 to 101 atoms): 437 to 953 s each on 16 vCPUs (AMD EPYC, Intel Xeon)."]}